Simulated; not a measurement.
{"conductor": "RuAl (CsCl type)", "boundary": "Σ5 (310)[001] symmetric tilt boundary", "disorientation_deg": 36.9, "guest": "Si in place of Ru", "series": ["The resistance that guests add to the Σ5 (310)[001] symmetric tilt boundary of RuAl (CsCl type)", "The resistance that Si adds to conductors' grain boundaries"], "method": "Landauer transmission at zero bias between two semi-infinite perfect crystals, from plane-wave PAW DFT in our DFT code, in r²SCAN, PBEsol and LAK (the meta-GGA of Lebeda, Aschebrock and Kümmel), all on one structure. The junction's potential comes from a slab of 102 atoms, with about 15 Å or more of each crystal, k-points that span 38 Å or more, a Gaussian smearing of 0.1 eV and no search for lower electronic states. Each crystal's potential comes from a bulk run of its own. The plane waves fade out smoothly around 450 eV in r²SCAN, 360 eV in PBEsol and 570 eV in LAK. The conductance per area, G, is averaged over the electrons' energies at 300 K, with the atoms at rest, and is summed over 727 inequivalent k-points in r²SCAN, which the program refined. With G₁ and G₂ the perfect crystals' ballistic conductances, the specific resistance is 1/G − (1/G₁ + 1/G₂)/2, a formula that takes the arriving electrons' directions to be randomised. 1 fΩ m² is 10⁻¹⁵ Ω m². Those sizes and methods are of the cell with 3.55 guests per nm². The clean boundary has the same cutoffs, in its own repeat.", "structure_found_by": "The clean boundary is flat, ordered and at 0 K. 759 trials on interatomic potentials, ranked by the learned potential PET-MAD, proposed its forms, at the crystal's own composition. r²SCAN relaxed the best in a periodic bicrystal, whose boundaries are about 13 Å apart, and this is the lowest that ended soundly, or the simplest that ties with it. It was then set between two perfect crystals at r²SCAN's lattice, which were held at the offset of that bicrystal's grains, and r²SCAN relaxed the 18 Å between them again, in a slab with about 7 Å or more of each. At 1.18 guests per nm², a learned potential proposed the guest's sites, r²SCAN relaxed 4 of them, and the lowest sound one was taken. Each denser cell starts from that site in a smaller repeat, with no new search, so it needn't be the lowest form at its coverage, and whether it would form wasn't calculated. Every cell was relaxed as a bicrystal with guests at one of its two boundaries, whose grains could part and slide, and then between perfect crystals as the clean one was. The guests are an ordered array, and not a random one. The dilute guest had no moment over 0.1 μB, so no cell has spin.", "tests": "On 15 ordered grain boundaries in 11 conductors, 25 Å of each crystal in the slab changed the resistance by at most 0.5%. Relaxing a region about 10 Å thicker around each of those boundaries changed its resistance by at most 2%. As a second code, SIESTA with TBtrans repeated 200 of our smaller ordered boundaries in PBEsol, on the same structures and by the same formula. Of those, 95 had a guest, and 183 were drawn at random. It gave no result on 2 more. Our DFT code's whole resistance differed from SIESTA's by a median 1.3%, and by at most 20%. In seven null tests, in which the guest was the host's own atom in a shaken supercell, the resistance came within 1.5% of the clean boundary's, and our margin for a real change is twice that. Without the refined run, what the guests add in the main method moved by a median 0.2% of the clean boundary's resistance, and by at most 3%, in 51 cells of 19 cases. A null test at copper's coherent twin was then 3.6% off, so without that run the margin is 7% at a boundary that reflects under a tenth.", "lab_check": "We found no usable measurement of what a known amount of an impurity adds to a boundary's resistance. On elemental metals' clean boundaries this method missed its lab check, as in earlier studies, since real polycrystals resisted up to several times as much.", "the_dilute_site": {"about": "In r²SCAN, PBEsol and RPBE, on r²SCAN's structures, scaled to each method's lattice, at a fixed length and at 0 K. A negative energy favours the boundary over the guest's lowest such site in the bulk. That form was also relaxed in a larger cell, of 432 sites, and these energies count from there. In 20 tests, twice the area moved such an energy by about 0.04 eV on average (3 to 6% of the mean size), and by 0.2 eV at most. The lab check above isn't of these energies.", "sort": "in place of Ru", "distance_from_the_boundary's_plane_A": 0.3, "segregation_energy_eV": {"r²SCAN": -1.55, "PBEsol": -1.55, "RPBE": -1.52}}, "by_coverage": [{"guests_per_nm2": 1.18, "guests'_spacing_along_their_rows_and_between_those_A": [8.9, 9.5], "doubts": ["Some of these results are doubtful; see the notes after them."], "results": {"r²SCAN": {"specific_resistance_fOhm_m2": 2.34, "conductance_per_fOhm_m2": 0.3223, "perfect_crystal's_ballistic_conductance_per_fOhm_m2": 1.31, "percent_of_channels_reflected": 75.4, "program's_estimate_of_the_k_sum's_error_in_the_conductance_percent": 0.7}, "PBEsol": {"specific_resistance_fOhm_m2": 2.2, "conductance_per_fOhm_m2": 0.3382, "perfect_crystal's_ballistic_conductance_per_fOhm_m2": 1.31, "percent_of_channels_reflected": 74.2, "program's_estimate_of_the_k_sum's_error_in_the_conductance_percent": 0.8}, "LAK": {"specific_resistance_fOhm_m2": 2.52, "conductance_per_fOhm_m2": 0.3036, "perfect_crystal's_ballistic_conductance_per_fOhm_m2": 1.3, "percent_of_channels_reflected": 76.6, "program's_estimate_of_the_k_sum's_error_in_the_conductance_percent": 0.5}}, "clean_boundary's_specific_resistance_fOhm_m2": {"r²SCAN": 2.39, "PBEsol": 2.24, "LAK": 2.57}, "added_resistance_fOhm_m2": {"r²SCAN": -0.06, "PBEsol": -0.05, "LAK": -0.04}, "added_as_percent_of_the_clean": {"r²SCAN": -2, "PBEsol": -2, "LAK": -2}, "agreement": "The change is within our margin of 3% in every method.", "in_r²SCAN": {"guest's_neighbours_within_1.25_times_its_shortest_bonds_A": {"Ru": [2.3, 2.3, 2.42, 2.42], "Al": [2.44, 2.55]}, "widening_over_the_clean_boundary_A": 0.05, "grains'_slide_from_the_start_A": 0.12, "largest_change_in_a_distance_under_3.5_A_from_the_start_A": 0.08, "guest's_Bader_charge_e": 0.19}, "notes_on_the_results": {"doubts": ["In r²SCAN and PBEsol and LAK this cell or the clean one lacks the second, refined self-consistent run, so their difference is less sure.", "In the transmission's longer slab r²SCAN leaves a force of 0.11 eV/Å on a relaxed atom."]}}, {"guests_per_nm2": 3.55, "guests'_spacing_along_their_rows_and_between_those_A": [3.0, 9.4], "doubts": ["Some of these results are doubtful; see the notes after them."], "results": {"r²SCAN": {"specific_resistance_fOhm_m2": 2.31, "conductance_per_fOhm_m2": 0.3248, "perfect_crystal's_ballistic_conductance_per_fOhm_m2": 1.31, "percent_of_channels_reflected": 75.1, "program's_estimate_of_the_k_sum's_error_in_the_conductance_percent": 0.8}, "PBEsol": {"specific_resistance_fOhm_m2": 2.18, "conductance_per_fOhm_m2": 0.3397, "perfect_crystal's_ballistic_conductance_per_fOhm_m2": 1.31, "percent_of_channels_reflected": 74.1, "program's_estimate_of_the_k_sum's_error_in_the_conductance_percent": 0.8}, "LAK": {"specific_resistance_fOhm_m2": 2.5, "conductance_per_fOhm_m2": 0.3063, "perfect_crystal's_ballistic_conductance_per_fOhm_m2": 1.3, "percent_of_channels_reflected": 76.5, "program's_estimate_of_the_k_sum's_error_in_the_conductance_percent": 0.9}}, "clean_boundary's_specific_resistance_fOhm_m2": {"r²SCAN": 2.39, "PBEsol": 2.24, "LAK": 2.57}, "added_resistance_fOhm_m2": {"r²SCAN": -0.08, "PBEsol": -0.06, "LAK": -0.07}, "added_as_percent_of_the_clean": {"r²SCAN": -3, "PBEsol": -3, "LAK": -3}, "agreement": "The change is within our margin of 3% in some of the methods.", "in_r²SCAN": {"guest's_neighbours_within_1.25_times_its_shortest_bonds_A": {"Ru": [2.32, 2.32, 2.5, 2.5], "Al": [2.43, 2.69, 2.82]}, "widening_over_the_clean_boundary_A": 0.06, "grains'_slide_from_the_start_A": 0.01, "largest_change_in_a_distance_under_3.5_A_from_the_start_A": 0.24, "guest's_Bader_charge_e": 0.09}, "notes_on_the_results": {"doubts": ["In r²SCAN and PBEsol and LAK this cell or the clean one lacks the second, refined self-consistent run, so their difference is less sure.", "In the transmission's longer slab r²SCAN leaves a force of 0.11 eV/Å on a relaxed atom."]}}], "the_boundary": {"about": "In r²SCAN, for the clean boundary in the periodic bicrystal. A bond joins unlike atoms within 3.23 Å. An atom is disturbed if its neighbours lie, as a root mean square, over a tenth of the shortest bond from their places in either grain.", "lattice_constants_A": [2.983, 2.983, 2.983], "energy_J_m2": 1.424, "excess_volume_A3_per_A2": 0.25, "repeat's_area_A2": 28.1, "the_boundary's_plane_is": "no mirror or glide plane", "disturbed_atoms_per_nm2": 42.6, "net_bonds_missing_per_nm2": 21.3, "shortest_distances_A": {"bicrystal": {"Al–Al": 2.65, "Al–Ru": 2.41, "Ru–Ru": 2.57}, "bulk": {"Al–Al": 2.98, "Al–Ru": 2.58, "Ru–Ru": 2.98}}}, "structure_at_3.55_guests_per_nm2": {"guest's_place_among_the_atoms_between_counted_from_0": 19, "repeat_in_the_plane_A": [[2.983, 0.0, 0.0], [0.0, 9.4332, 0.0]], "lower_crystal": {"fills_the_heights_below_A": 3.133, "vectors_A": [[2.983, 0.0, 0.0], [0.0, 9.4332, 0.0], [0.0, -2.83, 0.9433]], "atoms_A": [["Ru", 1.492, 1.019, 6.434], ["Al", 2.984, 0.076, 8.321]]}, "atoms_between_A": [["Al", 0.001, 4.794, 3.596], ["Ru", 1.492, 0.07, 3.601], ["Al", 0.001, 1.972, 4.533], ["Ru", 1.492, 6.672, 4.554], ["Al", 0.001, 8.556, 5.5], ["Ru", 1.492, 3.868, 5.486], ["Ru", 1.492, 1.03, 6.399], ["Al", 0.001, 5.729, 6.468], ["Al", 0.001, 2.942, 7.343], ["Ru", 1.492, 7.604, 7.394], ["Al", 0.001, 0.075, 8.259], ["Ru", 1.492, 4.794, 8.39], ["Ru", 1.492, 1.995, 9.2], ["Al", 0.001, 6.638, 9.325], ["Ru", 1.492, 8.56, 10.179], ["Al", 0.001, 3.861, 10.235], ["Al", 0.001, 0.946, 10.908], ["Ru", 1.492, 5.72, 11.367], ["Al", 0.001, 7.78, 11.973], ["Si", 0.001, 2.556, 12.73], ["Ru", 1.493, 0.581, 13.089], ["Al", 0.001, 5.406, 13.374], ["Ru", 1.493, 3.541, 14.212], ["Al", 0.001, 8.4, 14.534], ["Ru", 1.493, 6.435, 15.135], ["Al", 0.001, 1.681, 15.273], ["Al", 0.001, 4.593, 16.197], ["Ru", 1.493, 9.314, 16.235], ["Ru", 1.493, 2.709, 17.1], ["Al", 0.001, 7.387, 17.115], ["Ru", 1.493, 5.541, 18.064], ["Al", 0.001, 0.847, 18.106], ["Al", 0.001, 3.653, 18.999], ["Ru", 1.493, 8.365, 19.008], ["Al", 0.001, 6.48, 19.955], ["Ru", 1.493, 1.774, 19.968], ["Al", 0.001, 9.312, 20.895], ["Ru", 1.493, 4.596, 20.902]], "upper_crystal": {"fills_the_heights_above_A": 21.37, "vectors_A": [[-2.983, 0.0, 0.0], [0.0, -9.4332, 0.0], [0.0, 2.83, 0.9433]], "atoms_A": [["Ru", 1.493, 2.713, 17.125], ["Al", 0.002, 3.656, 19.012]]}}, "run_times": ["r²SCAN relaxation between two leads, in our DFT code (66 atoms): 15 s on one H200.", "r²SCAN relaxation of a bicrystal and its third vector, in our DFT code (156 atoms): 291 s on 32 vCPUs (Intel Xeon).", "r²SCAN relaxation of a bicrystal and its third vector, in our DFT code (156 atoms): 15 s on one H200.", "r²SCAN relaxation between two leads, in our DFT code, 2 runs (66 to 198 atoms): 137 to 285 s each on 32 vCPUs (AMD EPYC 9755, Intel Xeon).", "r²SCAN transmission in our DFT code, 2 runs (102 to 306 atoms): 42 to 183 s each on one H100.", "PBEsol transmission in our DFT code (306 atoms): 155 s on one H100.", "LAK transmission in our DFT code (306 atoms): 205 s on one H100.", "PBEsol transmission in our DFT code, 2 runs (102 atoms): 696 to 1,491 s each on 32 vCPUs (AMD EPYC 9755, Intel Xeon).", "LAK transmission in our DFT code, 2 runs (102 atoms): 1,128 to 1,459 s each on 32 vCPUs (AMD EPYC 9755, Intel Xeon).", "r²SCAN relaxation of a bicrystal and its third vector, in our DFT code, 2 runs (52 atoms): 48 to 51 s each on 16 vCPUs (AMD EPYC).", "r²SCAN transmission in our DFT code (102 atoms): 1,439 s on 32 vCPUs (AMD EPYC 9755)."]}